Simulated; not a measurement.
{"formula": "Co2In2Ga", "space_group": "Immm", "property": "magnetic ground state among collinear orders", "method": {"name": "r²SCAN", "program": "dft", "known_error": "On metals of V to Ni other than oxides and halides in our tests, it told rightly whether a magnet has a net moment or is an antiferromagnet in 82 of 96, made strong magnets' net moments 14% too large on average, and gave moments to 13 of 22 that have no magnetic order. Its competing phases and elements may have used any of our builds. Put on one zero, their energies agreed within 0.13 meV per atom in nine of ten, but about one magnetic run in fifty ended in another state."}, "notes": ["The moments are spins alone, and a site's is that within a sphere whose radius is about 0.4 of its atom's shortest bond.", "Moments that are too large can reverse the polarisation's sign, as they do in iron.", "r²SCAN puts the magnetic metals Cr, Fe and Co too low in energy beside many of their compounds, so one that has been made can seem unstable, most of all where that element is among its competing phases.", "In our tests r²SCAN made most magnetic metals' net moments too large, a few by over half. A weak moment can be several times too large, and even a large one may not be real."], "caution": "Some of these results are doubtful; see the notes after them.", "values": {"magnetic_order": "ferromagnetic", "kind_of_order_is_decided_in_this_method": true, "net_moment_μB_per_formula_unit": 2.23, "magnetisation_T": 0.32, "site_moments_μB": {"Co": 1.29, "In": -0.03, "Ga": -0.05}, "spin_polarisation_at_fermi_level_percent": -1, "list_of_orders": [{"order": "parallel spins", "energy_meV_per_magnetic_atom": 0}, {"order": "spins opposed in none of the Co–Co pairs at 2.37 Å, none at 2.63 Å, half at 3.98 Å and 3/4 at 4.52 Å", "energy_meV_per_magnetic_atom": 7.1}, {"order": "spins opposed in none of the Co–Co pairs at 2.37 Å, none at 2.63 Å, none at 3.98 Å and all at 4.52 Å", "energy_meV_per_magnetic_atom": 7.2}, {"order": "spins opposed in none of the Co–Co pairs at 2.37 Å, none at 2.63 Å, all at 3.98 Å and half at 4.52 Å", "energy_meV_per_magnetic_atom": 10.5}, {"order": "spins opposed in all of the Co–Co pairs at 2.37 Å, none at 2.63 Å, none at 3.98 Å and half at 4.52 Å (1.0 μB on Co)", "energy_meV_per_magnetic_atom": 142}]}, "structure": {"cell": {"a": 3.977, "b": 5.003, "c": 8.108}, "sites": [["Co", "4g", 0, 0.2627, 0], ["In", "4i", 0, 0, 0.3025], ["Ga", "2b", 0, 0.5, 0.5]], "relaxed_in": "r²SCAN", "starting_structure": "a calculated one from the Alexandria database"}, "ground_state": {"method": "r²SCAN", "program": "dft", "energy_above_hull_meV_per_atom": 69}, "notes_on_the_results": {"notes": ["By their coarse meshes of k-points, the list's energies can be several meV off.", "The polarisation is averaged over about 0.1 eV, and is negative since it favours the minority spin.", "This is the lowest state found from 12 collinear starts. The list's distances and energies, per Co, are from rougher runs with fewer k-points, on the structure relaxed from parallel spins. With the two compared states relaxed and with the full k-points, the best other state (spins opposed in none of the pairs at 2.37 Å, none at 2.63 Å, none at 3.98 Å and all at 4.52 Å) lies 5.1 meV per Co higher. The list leaves out further states, from +30 up."]}}